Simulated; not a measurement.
{"formula": "Co4N", "space_group": "Pm-3m", "property": "phonon-limited electrical resistivity", "method": {"name": "Harmonic phonons and their coupling to each spin's electrons by linear response in PBEsol, without spin–orbit coupling, and then the Boltzmann equation with the spins held in the ground state's order, whose result our own script scales to the converged plasma energies", "program": "dft", "known_error": "It leaves out magnons and disorder of the spins, and in our tests it gave 0.24 to 0.79 times the measured resistivities of seven magnets that are ordered at 300 K, and Fe's current a polarisation of 21%, against 77% measured in a film (arXiv:2412.20531)."}, "notes": ["The mesh of phonons stands for a supercell 13 Å wide.", "The current is shared between the spins by Ziman's formula, as if only phonons scattered, and no collision flipped a spin.", "Magnons and disorder of the spins are left out. They add to the resistivity and mix the two spins' currents, the more so the nearer the ordering temperature is, which isn't calculated here.", "A magnet's phonons are interpolated plainly, with no correction from the mesh for the Fermi surface, which can put λ a fifth or more off.", "These numbers are for spins that are held in order, which can itself make directions differ. If the real crystal orders only below 300 K, or not at all, then at 300 K its current isn't polarised, and any disordered moments may scatter more than the phonons do.", "It's in PBEsol since the DFT code's linear response in r²SCAN doesn't take magnets.", "The remaining notes are on the crystal's structure and ground state.", "r²SCAN can give a metal moments that are too large, or that the real one lacks, and can choose the wrong order.", "r²SCAN puts the magnetic metals Cr, Fe and Co too low in energy beside many of their compounds, so this crystal's energy above the hull may be too high."], "caution": "Some of these results are doubtful; see the notes after them.", "values": {"resistivity_300K_microohm_cm": 45, "current_weighted_mean_free_path_300K_nm": 5.6, "currents_spin_polarisation_towards_the_majority_percent": 43, "carriers_by_spin": {"majority": {"plasma_energy_eV": 2.8, "states_at_fermi_level_per_eV_per_atom": 0.13, "electron_phonon_coupling_lambda": 0.59, "transport_electron_phonon_coupling": 0.55}, "minority": {"plasma_energy_eV": 3.2, "states_at_fermi_level_per_eV_per_atom": 1.47, "electron_phonon_coupling_lambda": 1.51, "transport_electron_phonon_coupling": 1.64}}}, "structure": {"cell": {"a": 3.704}, "sites": [["Co", "1a", 0, 0, 0], ["Co", "3c", 0, 0.5, 0.5], ["N", "1b", 0.5, 0.5, 0.5]], "relaxed_in": "r²SCAN", "starting_structure": "a calculated one from the Materials Cloud three-dimensional crystals database, as copied in the data set Massive Atomic Diversity"}, "ground_state": {"method": "r²SCAN", "program": "dft", "energy_above_hull_meV_per_atom": 94, "magnetic_order": "ferromagnetic"}, "notes_on_the_results": {"notes": ["The values aren't for the structure given, but for the one to which it relaxes again in PBEsol, where its volume is 2.8% smaller. The moments within its atoms' spheres are 13% below the ground state's, and its net moment is 6.20 μB per formula unit, against the ground state's 6.87.", "Any mean free path isn't scaled to the converged plasma energies, and its convergence wasn't checked. With an eighth of the points on the mesh for the Fermi surface, the resistivity differs by 1%. For any spin that carries much of the current, the full mesh's density of states is within 3% of the converged one. The phonons' own mesh wasn't refined."]}, "run_times": {"this_property": ["PBEsol single point, 2 runs (5 atoms, spin-polarised): 5 s (256 k-points) and 9 s (2,048 k-points) on 4 vCPUs (AMD EPYC).", "PBEsol relaxation (5 atoms, 686 k-points, spin-polarised, 5 steps): 9 s on 4 vCPUs (AMD EPYC).", "PBEsol DFPT electron–phonon coupling with its ground state and Boltzmann resistivity (5 atoms, 864 k-points, 32-point q-mesh, 16,384-point fine k- and q-mesh, spin-polarised): 7.5 min on 60 vCPUs (Intel Xeon).", "Together these used 7.5 vCPU-hours."]}}